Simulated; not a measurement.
{"title": "A matched pair for the selective deposition of HfO₂: HfCp(NMe₂)₃, with Si(nBu)(OH)₃ as the inhibitor, on Cu(111) and on SiO₂", "precursor": "HfCp(NMe₂)₃ [(cyclopentadienyl)tris(dimethylamido)hafnium]", "inhibitor": "Si(nBu)(OH)₃ [butyltrihydroxysilane]", "co-reactant": "H₂O [water]", "series": ["Selective deposition: HfCp(NMe₂)₃ [(cyclopentadienyl)tris(dimethylamido)hafnium], after each inhibitor, on two surfaces. The first is bare Cu(111), and the second is amorphous SiO₂ with 4.1 OH per nm²"], "method": "Plane-wave PAW DFT, on periodic slabs. Learned potentials quenched any glass and proposed the poses and paths, and r²SCAN+rVV10 refined the lowest, so it gives the structures, bond lengths and charges. The other functionals' energies are single points on those structures, with hybrids only where the slab has a gap. A lower pose or path may exist, and only a few sorts of first reaction were searched. On a layer those were up to three sorts at what is left of the surface, and one attack on the inhibitor.", "known_errors": "Such calculations failed our test of whether they predict a measured selectivity. A kinetic rule, which we fixed beforehand, turned their energies into a call of growth on one surface, on the other, or with no selectivity. It was right for 22 of 50 published cases (44%), where always saying “no selectivity” is right for 25. Of the 25 selective cases it got 6 and had 3 backwards, and it called 9 of the other 25 selective. Where all the functionals agreed it was right for 19 of 38. On 24 further cases it got 11, as does that same guess. This tests the slabs, the energies and that rule together, and says nothing of any one energy's accuracy. The simpler comparisons of rates that are given here weren't tested themselves, and neither they nor the methods' agreement should be read as a forecast of whether or where a film grows. Each surface is one small, ideal patch, which is taken to stay as it is. A rate is that of the most reactive site that was found, however scarce, so a face with few such sites can seem as reactive as one with many. Steps, grain boundaries, dirt, later reactions, the precursor's decomposition in the gas and the growth of nuclei are left out, so a ratio of first steps' rates isn't a film's selectivity. This method's transition states missed our check against measurements: r²SCAN+rVV10 put 18 of 19, mostly of small molecules on silicon and metals, lower against the gas than experiments do, and was off by 0.38 eV on average (76% of their mean size, or 3.7 decades in a rate at 250 °C), and rev-vdW-DF2 by 0.30 eV (59%). A second check judged r²SCAN+rVV10's mean errors by pass marks that we fixed beforehand. Its measurements are mostly of small molecules, and its desorptions mostly of weakly bound ones, near 200 K. The 55 free-energy barriers to desorption from metals were 22% off, mostly too high, which passes, but is no better than guessing one value for all (rev-vdW-DF2 was 30% off, mostly too low, and misses). Without Au and Ag r²SCAN+rVV10's error is 32%, which would miss. The 31 on bare oxides and graphite were 18% off, which passes (rev-vdW-DF2 was 29% off, and misses). The 20 prefactors of desorption were 1.5 decades off, mostly too high, which only just passes, but is no better than guessing one value for all. The 16 free-energy barriers to a first reaction on metals were 26% off, mostly too low, which misses (rev-vdW-DF2 was 26% off, mostly too low, and misses). The 14 free-energy barriers to a layer's decomposition on metals were 51% off, mostly too high, which misses, and is no better than guessing one value for all (rev-vdW-DF2 was 50% off, and misses). The worst was four times too high, in a perfect layer that left its fragments no free site, and 3 more layers gave no value. The 10 chances that a precursor reacts at a collision were 4.2 decades off, too high in 8, which misses, and is no better than guessing one value for all (rev-vdW-DF2 was 4.0 decades off, too high in 8, and misses). About half of those references are our estimates from the dose that saturates a face, whereas the calculation is for its best site. The 12 chances that H₂ or CH₄ reacts at a collision with a metal were 1.6 decades off, too high in 12, which passes (rev-vdW-DF2 was 1.0 decades off, too high in 10, and passes). The 43 full layers' densities were 27% off, which misses. On metals the outcome was right for 42 of 43 molecules that react on heating, and 18 of 27 that leave whole, which misses. Another 5 of its slowest cases hadn't ended. No rate was checked for a precursor of Mo, Ru or Hf, on a native oxide, or for any precursor on a layer. The SiO₂ slab isn't in its lowest form. The values here count from the slab as it was prepared, unless they say otherwise.", "definitions": "Energies are electronic ones, in eV, with no zero-point term. A binding energy, a top and a reaction energy count from the surface and the molecule apart, and are negative where they lie lower. A reaction's top is its highest saddle, or what stands in for one, and its products may lie higher still. Its barrier is that top above the whole molecule's bound state, as it's given. No barrier was searched between that state and the gas or a path's start, so the desorption barrier is taken as the binding's size. A reaction's values are those of the site where its path was followed, and its product may lie lower at another. A table of the fastest reaction's rates takes each method's own fastest at each temperature. But on a layer each reaction's way in from the gas was followed too, and gives the top where it's the harder step. A layer's loss counts from the intact layer, with any co-reactant apart. It's that of one of the better-held molecules, so a weaker one may go sooner, and the last ones later. A method that has no value for it is given r²SCAN+rVV10's in the fates. Those and the uptakes are a freshly dosed layer's, before any co-reactant. A star marks what is bound to the surface, and ·H a molecule or ligand that has taken up a hydrogen.", "rates": {"about": "Rates are by transition-state theory, from each named method's energies on r²SCAN+rVV10's structures, with a value for each temperature. The spread is the range of the methods' logarithms. rev-vdW-DF2 and optB88-vdW are close kin, so their agreement shows little. Gases are ideal, with their translation, rigid rotation, symmetry number and spin. Calculated vibrations are r²SCAN+rVV10's harmonic ones, of the whole molecule and of the surface's light atoms that it engages. A small imaginary one counts as real, and any under 50 cm⁻¹ is raised to that. Estimated vibrations come from a rule of ours, which turns a gas's rigid motions into soft vibrations and is fitted to calculated ones, so their prefactors are only typical ones. On 919 calculated states, most of them outside that fit, it misses the free energy's thermal part by 12% on average (about 13-fold in a rate at 280 °C), and by far more with bulky ligands, so it's shifted to match a like calculated state where there is one. For a bulky precursor that is bonded or reacting on an insulator's layer, that shift instead comes from fits of ours to how tightly its structure is held, made on about 4,000 calculated states. With each face left out in turn, they miss those states' thermal part by 5% on average (about threefold in a rate at 250 °C). They're less sure in the most crowded states, and at a top that is no saddle. On a conductor's layer the same fits are used, and are less sure, since they were made on insulators. They're corrected there by half of their mean miss on the clean face, for that precursor or else for others. Every site is taken to cover 0.2 nm², to match the calculated one, to ignore its neighbours and to trap each molecule that strikes it while it's empty. Desorption follows from that by detailed balance. “At once” marks a constant over kT/h, about 10¹³ s⁻¹, where this theory fails and no spread is given. A reaction's rate is how fast an unreacted site is converted for good, if that were its only reaction. A product can fall back until its by-product leaves, or until a further step uses it up, which is assumed to take a second. Only the time that a site spends unreacted is counted, so a rate can exceed that step's. A layer's group that leaves as a molecule counts as lost only once it's in the gas. An H atom that splits off an arriving molecule on a metal is assumed not to return. The rate includes the wait for a molecule, so it can't exceed the collisions, and methods that all reach that limit may still differ on the barrier. Tunnelling, other conformers and a weakly bound molecule's free gliding are left out, so the spread isn't the whole error. These are single steps on an ideal face, and not rates of growth.", "celsius": [150, 250, 350], "pressures_Pa": {"precursor": 10, "inhibitor": 100, "co-reactant": 100}}, "surfaces": {"Cu(111)": {"is": "bare Cu(111)", "work_function_eV": {"r²SCAN+rVV10": 4.93}}, "SiO₂": {"is": "amorphous SiO₂ with 4.1 OH per nm²", "note": "This is one patch of 1.5 nm² of one glass, whose sites differ from each other and from other patches'. It has strained small rings, and hollows about 5 Å deep.", "slab's_band_edges_from_the_vacuum_eV": {"r²SCAN+rVV10": {"highest_filled": -8.15, "lowest_empty": -1.93}, "HSE06-D3(BJ)": {"highest_filled": -9.09, "lowest_empty": -1.75}}}}, "precursor_on_the_clean_surfaces": {"Cu(111)": {"cell": "0.88 nm², 64 atoms before the gas, 4×4 k-points and 510 eV", "doubts": ["Some of these results are doubtful; see the notes after them."], "whole_molecule": {"held_by": "3 bonds between its N and the face's Cu and 3 bonds between its Hf and the face's Cu", "shortest_distances_Å": {"its N to the face's Cu": 2.24, "its Hf to the face's Cu": 3.09}, "its_most_stretched_bond": "Hf–N, by 4%", "bader_charge_of_the_bound_molecule_e": 0.0, "binding_energy_eV": {"r²SCAN+rVV10": -1.37, "rev-vdW-DF2": -0.8, "optB88-vdW": -1.01, "spread": "0.57 eV (42%)"}, "vibrations": "calculated", "desorption": {"log10_prefactor_per_second_at_250_C": 21.4, "log10_rate_constant_per_second": {"r²SCAN+rVV10": [5.9, 8.9, 10.8], "rev-vdW-DF2": [12.6, "at once", "at once"], "optB88-vdW": [10.1, 12.3, "at once"], "spread": [6.7, null, null]}}}, "fastest_reaction_by_r²SCAN+rVV10_at_250_C": {"equation": "HfCp(NMe₂)₃ → C₁₁H₂₂HfN₃* + H*, by C–H scission", "doubts": ["Some of these results are doubtful; see the notes after them."], "sort": "scission of one of its C–H bonds", "lengths_at_its_top_Å": {"C–H, parting": 1.83}, "bader_charge_of_the_gas's_atoms_at_its_end_e": 0.03, "reaction_energy_eV": {"r²SCAN+rVV10": -0.87, "rev-vdW-DF2": -0.5, "optB88-vdW": -0.7, "spread": "0.37 eV (43%)"}, "vibrations": "calculated", "log10_prefactor_per_second_at_250_C": 15.0, "notes_on_the_results": {"doubts": ["By r²SCAN+rVV10 at 250 °C its H could return within a second, so its rate holds only if that H is carried off."]}}, "other_reactions": [{"equation": "HfCp(NMe₂)₃ → Hf(C₅H₅)(NMe₂)₂* + NMe₂*", "doubts": ["Some of these results are doubtful; see the notes after them."], "r²SCAN+rVV10": {"reaction_energy_eV": -1.3}, "notes_on_the_results": {"doubts": ["At 250 °C its product mostly falls back.", "On its path the molecule comes near its periodic image, so the values include that contact."]}}, {"equation": "HfCp(NMe₂)₃ → Hf(NMe₂)₃* + C₅H₅*", "doubts": ["Some of these results are doubtful; see the notes after them."], "r²SCAN+rVV10": {"reaction_energy_eV": -1.75}, "notes_on_the_results": {"doubts": ["Another proposed path, which might be lower, came to nothing in DFT.", "On its path the molecule comes near its periodic image, so the values include that contact.", "Its reaction energy is that of a lower form of the product, to which no way was calculated."]}}], "notes_on_the_results": {"doubts": ["The bound molecule comes within 2.3 Å of its periodic image, so its energy includes that contact."]}}, "SiO₂": {"cell": "1.45 nm², 101 atoms before the gas, 1×1 k-points and 540 eV", "doubts": ["Some of these results are doubtful; see the notes after them."], "whole_molecule": {"held_by": "1 hydrogen bond between its N and the face's H", "shortest_distances_Å": {"its N to the face's H": 1.6}, "its_most_stretched_bond": "Hf–N, by 5%", "bader_charge_of_the_bound_molecule_e": 0.15, "binding_energy_eV": {"r²SCAN+rVV10": -1.3, "rev-vdW-DF2": -1.15, "optB88-vdW": -1.51, "HSE06-D3(BJ)": -1.37, "ωB97M-V": -1.32, "spread": "0.36 eV (28%)"}, "vibrations": "calculated", "desorption": {"log10_prefactor_per_second_at_250_C": 20.6, "log10_rate_constant_per_second": {"r²SCAN+rVV10": [6.2, 9.0, 10.9], "rev-vdW-DF2": [8.0, 10.4, 12.0], "optB88-vdW": [3.7, 6.9, 9.1], "HSE06-D3(BJ)": [5.4, 8.3, 10.3], "ωB97M-V": [6.0, 8.8, 10.7], "spread": [4.3, 3.5, 2.9]}}}, "fastest_reaction_by_r²SCAN+rVV10_at_250_C": {"equation": "O–H* + HfCp(NMe₂)₃ → O–Hf(C₅H₅)(NMe₂)₂* + HNMe₂", "sort": "exchange of its NMe₂ with the face's O–H", "lengths_at_its_top_Å": {"O–H, parting": 1.85, "H–N, forming": 1.02, "Hf–O, forming": 2.92}, "reaction_energy_with_the_by_product_in_the_gas_eV": {"r²SCAN+rVV10": -1.74, "rev-vdW-DF2": -1.66, "optB88-vdW": -1.95, "HSE06-D3(BJ)": -1.9, "ωB97M-V": -1.85, "spread": "0.29 eV (17%)"}, "desorption_barrier_of_the_by_product_eV": {"r²SCAN+rVV10": 0.58, "rev-vdW-DF2": 0.46, "optB88-vdW": 0.57, "HSE06-D3(BJ)": 0.44, "ωB97M-V": 0.62, "spread": "0.18 eV (31%)"}, "vibrations": "calculated"}, "other_reactions": [{"equation": "O–H* + HfCp(NMe₂)₃ → O–Hf(NMe₂)₃* + CpH", "doubts": ["Some of these results are doubtful; see the notes after them."], "r²SCAN+rVV10": {"reaction_energy_with_the_by_product_in_the_gas_eV": -0.67}, "notes_on_the_results": {"doubts": ["Another proposed path, which might be lower, came to nothing in DFT."]}}], "notes_on_the_results": {"doubts": ["One of its paths starts from a minimum at about -1.8 eV in r²SCAN+rVV10, which lies below the bound molecule but wasn't counted as whole. A molecule that settles there is held more firmly, and may face higher barriers, than is given."]}}}, "inhibitor_on_the_clean_surfaces": {"Cu(111)": {"cell": "0.88 nm², 64 atoms before the gas, 4×4 k-points and 540 eV", "doubts": ["Some of these results are doubtful; see the notes after them."], "whole_molecule": {"held_by": "1 bond between its O and the face's Cu", "shortest_distances_Å": {"its O to the face's Cu": 2.18}, "bader_charge_of_the_bound_molecule_e": -0.07, "binding_energy_eV": {"r²SCAN+rVV10": -1.12, "rev-vdW-DF2": -0.82, "optB88-vdW": -0.99, "spread": "0.30 eV (27%)"}, "vibrations": "calculated", "desorption": {"log10_prefactor_per_second_at_250_C": 18.1, "log10_rate_constant_per_second": {"r²SCAN+rVV10": [5.4, 7.9, 9.5], "rev-vdW-DF2": [9.0, 10.7, 11.9], "optB88-vdW": [6.9, 9.1, 10.5], "spread": [3.6, 2.8, 2.4]}}}, "fastest_reaction_by_r²SCAN+rVV10_at_250_C": {"equation": "Si(nBu)(OH)₃ → C₄H₁₁O₃Si* + H*, by O–H scission", "doubts": ["Some of these results are doubtful; see the notes after them."], "sort": "scission of its O–H bond", "lengths_at_its_top_Å": {"O–H, parting": 1.44}, "bader_charge_of_the_gas's_atoms_at_its_end_e": -0.98, "reaction_energy_eV": {"r²SCAN+rVV10": -1.49, "rev-vdW-DF2": -0.89, "optB88-vdW": -1.04, "spread": "0.60 eV (40%)"}, "vibrations": "calculated", "log10_prefactor_per_second_at_250_C": 12.4, "notes_on_the_results": {"doubts": ["By r²SCAN+rVV10 at 250 °C its H could return within a second, so its rate holds only if that H is carried off.", "On its path the molecule comes near its periodic image, so the values include that contact."]}}, "other_reactions": [{"equation": "Si(nBu)(OH)₃ → Si(nBu)(OH)₂* + OH*", "doubts": ["Some of these results are doubtful; see the notes after them."], "r²SCAN+rVV10": {"reaction_energy_eV": -0.32}, "notes_on_the_results": {"doubts": ["At 250 °C its product mostly falls back.", "Its reaction energy is that of a lower form of the product, to which no way was calculated."]}}, {"equation": "Si(nBu)(OH)₃ → C₄H₁₁O₃Si* + H*, by C–H scission", "doubts": ["Some of these results are doubtful; see the notes after them."], "r²SCAN+rVV10": {"reaction_energy_eV": -0.45}, "notes_on_the_results": {"doubts": ["On its path the molecule comes near its periodic image, so the values include that contact.", "Its reaction energy is that of a lower form of the product, to which no way was calculated."]}}], "notes_on_the_results": {"doubts": ["The bound molecule comes within 2.8 Å of its periodic image, so its energy includes that contact."]}}, "SiO₂": {"cell": "1.45 nm², 101 atoms before the gas, 1×1 k-points and 540 eV", "whole_molecule": {"held_by": "2 hydrogen bonds between its O and the face's H and 1 hydrogen bond between its H and the face's O", "shortest_distances_Å": {"its O to the face's H": 1.68, "its H to the face's O": 1.81}, "bader_charge_of_the_bound_molecule_e": 0.05, "binding_energy_eV": {"r²SCAN+rVV10": -1.39, "rev-vdW-DF2": -1.3, "optB88-vdW": -1.59, "HSE06-D3(BJ)": -1.47, "ωB97M-V": -1.37, "spread": "0.29 eV (21%)"}, "vibrations": "calculated", "desorption": {"log10_prefactor_per_second_at_250_C": 20.2, "log10_rate_constant_per_second": {"r²SCAN+rVV10": [4.9, 7.9, 9.8], "rev-vdW-DF2": [5.9, 8.6, 10.5], "optB88-vdW": [2.5, 5.9, 8.2], "HSE06-D3(BJ)": [3.9, 7.0, 9.1], "ωB97M-V": [5.1, 8.0, 10.0], "spread": [3.4, 2.7, 2.3]}}}, "fastest_reaction_by_r²SCAN+rVV10_at_250_C": {"equation": "Si(nBu)(OH)₃ → C₄H₁₁O₃Si* + H*, by O–H scission, opening one of the face's Si–O bonds", "doubts": ["Some of these results are doubtful; see the notes after them."], "sort": "scission of its O–H bond", "lengths_at_its_top_Å": {"O–H, parting": 1.17, "O–Si, parting": 1.9, "H–O, forming": 1.25, "O–Si, forming": 1.75}, "bader_charge_of_the_gas's_atoms_at_its_end_e": -0.15, "reaction_energy_eV": {"r²SCAN+rVV10": -1.78, "rev-vdW-DF2": -1.49, "optB88-vdW": -1.77, "HSE06-D3(BJ)": -1.81, "ωB97M-V": -1.77, "spread": "0.32 eV (18%)"}, "vibrations": "calculated", "log10_prefactor_per_second_at_250_C": 13.4, "notes_on_the_results": {"doubts": ["By r²SCAN+rVV10 at 250 °C its product mostly falls back, so its rate rests on the assumed further step, and would be higher if that is quicker.", "Its reaction energy is that of a lower form of the product, to which no way was calculated."]}}, "other_reactions": [{"equation": "O–H* + Si(nBu)(OH)₃ → O–Si(nBu)(OH)₂* + H₂O", "r²SCAN+rVV10": {"reaction_energy_with_the_by_product_in_the_gas_eV": -0.87, "the_same_with_the_product_settled_to_a_lower_form_which_the_rates_do_not_use_eV": -1.05}}, {"equation": "OH* + Si(nBu)(OH)₃ → C₄H₁₁O₃Si* + H₂O", "r²SCAN+rVV10": {"reaction_energy_with_the_by_product_in_the_gas_eV": -0.67}}]}}, "inhibitor_layers": {"Cu(111)": {"form": "a layer of SiC₄H₁₁O₃ from Si(nBu)(OH)₃, held by O–Cu bonds (Si(nBu)(OH)₃ → SiC₄H₁₁O₃* + ½ H₂)", "molecules_in_the_cell": 8, "molecules_per_nm2": 5.4, "height_Å": 8.9, "bonds_to_the_face": {"O–Cu": {"for_each_molecule": 2.4, "mean_Å": 2.07}}, "share_of_the_face_hidden_from_above": 1.0, "widest_opening_from_above_Å": 0.0, "widest_opening_with_one_missing_Å": 2.2, "energy_of_adding_the_first_eV": {"r²SCAN+rVV10": -1.2, "rev-vdW-DF2": -0.73, "optB88-vdW": -0.9, "spread": "0.47 eV (39%)"}, "loss_by_heat": {"doubts": ["Some of these results are doubtful; see the notes after them."], "vibrations": "calculated and estimated", "log10_rate_of_crossing_its_top_per_molecule_per_second": {"r²SCAN+rVV10": [-21.0, -14.4, -9.9], "rev-vdW-DF2": [-20.4, -13.9, -9.4], "optB88-vdW": [-20.7, -14.2, -9.7], "spread": [0.6, 0.5, 0.5]}, "notes_on_the_results": {"doubts": ["By r²SCAN+rVV10 at 250 °C its product mostly falls back, so its rate of crossing is an upper limit on its decomposing by this path.", "In C₄H₁₁O₃Si* → C₄H₉* + H₂O₃Si* nothing was followed to the gas. Its products lie where the path ended, which may be far above their lowest places. So the molecule may decompose nearly as fast as it crosses that top."]}}, "loss_by_H₂O": {"equation": "C₄H₁₁O₃Si* + H₂O → Si(nBu)(OH)₃ + OH*", "doubts": ["Some of these results are doubtful; see the notes after them."], "note": "In r²SCAN+rVV10 its top is crossed far faster than this, and the rate is set by the escape of what leaves.", "vibrations": "calculated", "notes_on_the_results": {"doubts": ["Another proposed path, which might be lower, came to nothing in DFT.", "This is of H₂O's binding. No bound state of the whole molecule was found."]}}}, "SiO₂": {"form": "a layer of SiC₄H₁₁O₂ from Si(nBu)(OH)₃, held by Si–O bonds, in place of some of the face's H (Si(nBu)(OH)₃ + H* → SiC₄H₁₁O₂* + H₂O)", "molecules_in_the_cell": 4, "molecules_per_nm2": 2.8, "height_Å": 4.8, "bonds_to_the_face": {"Si–O": {"for_each_molecule": 1.0, "mean_Å": 1.65}}, "hydrogen_bonds": {"its O–H to the face's O": {"for_each_molecule": 0.5, "mean_Å": 2.04}}, "share_of_the_face_hidden_from_above": 0.89, "widest_opening_from_above_Å": 2.5, "widest_opening_with_one_missing_Å": 3.5, "face's_protons_left_in_the_cell": {"O–H": 2}, "energy_of_adding_the_first_eV": {"r²SCAN+rVV10": -1.05, "rev-vdW-DF2": -0.99, "optB88-vdW": -1.16, "HSE06-D3(BJ)": -1.14, "ωB97M-V": -1.03, "spread": "0.17 eV (16%)"}, "loss_by_heat": {"equation": "C₄H₁₁O₃Si* + H* → Si(nBu)(OH)₃", "doubts": ["Some of these results are doubtful; see the notes after them."], "note": "In r²SCAN+rVV10 its top is crossed far faster than this, and the rate is set by the escape of what leaves.", "reaction_energy_with_the_by_product_adsorbed_eV": {"r²SCAN+rVV10": 1.65, "rev-vdW-DF2": 1.41, "optB88-vdW": 1.43, "HSE06-D3(BJ)": 1.68, "ωB97M-V": 1.61, "spread": "0.27 eV (16%)"}, "reaction_energy_with_the_by_product_in_the_gas_eV": {"r²SCAN+rVV10": 3.05, "rev-vdW-DF2": 2.75, "optB88-vdW": 3.1, "HSE06-D3(BJ)": 3.12, "ωB97M-V": 3.02, "spread": "0.37 eV (12%)"}, "vibrations": "calculated", "log10_rate_per_molecule_per_second": {"r²SCAN+rVV10": [-14.2, -7.5, -3.0], "rev-vdW-DF2": [-10.7, -4.7, -0.6], "optB88-vdW": [-14.8, -8.0, -3.4], "HSE06-D3(BJ)": [-15.1, -8.2, -3.6], "ωB97M-V": [-13.8, -7.2, -2.7], "spread": [4.4, 3.5, 3.0]}, "notes_on_the_results": {"doubts": ["A stretch of its way has no located saddle, and a higher one may lie there.", "One of its bonds parts where no saddle was located, so its saddle is that of another stage."]}}, "loss_by_H₂O": {"equation": "C₄H₁₁O₂Si* + H₂O → C₄H₁₂O₃Si + H*", "vibrations": "calculated"}}}, "precursor_on_a_full_layer": {"Cu(111)": {"cell": "1.48 nm², with 260 atoms in the slab and its layer, 2×2 k-points and a cutoff of 540 eV", "not_searched": ["The clean face's reaction HfCp(NMe₂)₃ → Hf(NMe₂)₃* + C₅H₅* wasn't searched here."], "whole_molecule": {"held_by": "no bond or hydrogen bond, going by distances", "shortest_distances_Å": {"its Hf to an inhibitor's H": 3.19}, "height_of_its_Hf_above_the_undisturbed_layer's_highest_heavy_atom_Å": 3.7, "bader_charge_of_the_bound_molecule_e": 0.01, "binding_energy_eV": {"r²SCAN+rVV10": -0.58, "rev-vdW-DF2": -0.48, "optB88-vdW": -0.75, "spread": "0.27 eV (47%)"}, "vibrations": "estimated", "desorption": {"log10_rate_constant_per_second": {"r²SCAN+rVV10": ["at once", "at once", "at once"], "rev-vdW-DF2": ["at once", "at once", "at once"], "optB88-vdW": [11.5, 12.9, "at once"]}}}, "notes_on_the_results": {"doubts": ["The search met a form of the layer that lies 0.34 eV below the one that it was given, and its energies count from that."]}}, "SiO₂": {"cell": "1.45 nm², with 169 atoms in the slab and its layer, 1×1 k-points and a cutoff of 540 eV", "not_searched": ["The clean face's reaction O–H* + HfCp(NMe₂)₃ → O–Hf(NMe₂)₃* + CpH wasn't searched here."], "whole_molecule": {"held_by": "no bond or hydrogen bond, going by distances", "shortest_distances_Å": {"its H to an inhibitor's O": 2.36}, "height_of_its_Hf_above_the_undisturbed_layer's_highest_heavy_atom_Å": 0.5, "bader_charge_of_the_bound_molecule_e": 0.03, "binding_energy_eV": {"r²SCAN+rVV10": -1.0, "rev-vdW-DF2": -0.88, "optB88-vdW": -1.33, "HSE06-D3(BJ)": -1.0, "ωB97M-V": -1.13, "spread": "0.45 eV (45%)"}, "vibrations": "estimated", "desorption": {"log10_prefactor_per_second_at_250_C": 19.1, "log10_rate_constant_per_second": {"r²SCAN+rVV10": [8.6, 10.6, 11.9], "rev-vdW-DF2": [10.0, 11.8, 12.9], "optB88-vdW": [4.6, 7.4, 9.3], "HSE06-D3(BJ)": [8.6, 10.6, 11.9], "ωB97M-V": [6.9, 9.3, 10.8], "spread": [5.4, 4.4, 3.6]}}}, "other_reactions": [{"equation": "O–H* + HfCp(NMe₂)₃ → O–Hf(C₅H₅)(NMe₂)₂* + HNMe₂", "doubts": ["Some of these results are doubtful; see the notes after them."], "r²SCAN+rVV10": {"reaction_energy_with_the_by_product_in_the_gas_eV": -0.21}, "notes_on_the_results": {"doubts": ["Its saddle wasn't followed down to the reactants and the products."]}}]}}, "precursor_on_a_layer_with_one_molecule_missing": {"Cu(111)": {"cell": "1.48 nm², with 241 atoms in the slab and its layer, 2×2 k-points and a cutoff of 540 eV", "not_searched": ["The clean face's reaction HfCp(NMe₂)₃ → Hf(NMe₂)₃* + C₅H₅* wasn't searched here."], "whole_molecule": {"held_by": "no bond or hydrogen bond, going by distances", "shortest_distances_Å": {"its Hf to an inhibitor's H": 3.18}, "height_of_its_Hf_above_the_undisturbed_layer's_highest_heavy_atom_Å": 3.6, "bader_charge_of_the_bound_molecule_e": 0.01, "binding_energy_eV": {"r²SCAN+rVV10": -0.58, "rev-vdW-DF2": -0.5, "optB88-vdW": -0.78, "spread": "0.28 eV (48%)"}, "vibrations": "estimated", "desorption": {"log10_rate_constant_per_second": {"r²SCAN+rVV10": ["at once", "at once", "at once"], "rev-vdW-DF2": ["at once", "at once", "at once"], "optB88-vdW": [11.2, 12.7, "at once"]}}}, "notes_on_the_results": {"doubts": ["The search met a form of the layer that lies 0.90 eV below the one that it was given, and its energies count from that."]}}, "SiO₂": {"cell": "1.45 nm², with 152 atoms in the slab and its layer, 1×1 k-points and a cutoff of 540 eV", "not_searched": ["The clean face's reaction O–H* + HfCp(NMe₂)₃ → O–Hf(NMe₂)₃* + CpH wasn't searched here."], "whole_molecule": {"held_by": "no bond or hydrogen bond, going by distances", "shortest_distances_Å": {"its H to an inhibitor's O": 2.35}, "height_of_its_Hf_above_the_undisturbed_layer's_highest_heavy_atom_Å": -0.2, "bader_charge_of_the_bound_molecule_e": 0.03, "binding_energy_eV": {"r²SCAN+rVV10": -0.82, "rev-vdW-DF2": -0.72, "optB88-vdW": -1.21, "HSE06-D3(BJ)": -0.87, "ωB97M-V": -0.95, "spread": "0.49 eV (60%)"}, "vibrations": "estimated", "desorption": {"log10_prefactor_per_second_at_250_C": 19.1, "log10_rate_constant_per_second": {"r²SCAN+rVV10": [10.6, 12.3, "at once"], "rev-vdW-DF2": [11.9, "at once", "at once"], "optB88-vdW": [6.1, 8.6, 10.3], "HSE06-D3(BJ)": [10.1, 11.8, 13.0], "ωB97M-V": [9.2, 11.1, 12.4], "spread": [5.8, null, null]}}}, "fastest_reaction_by_r²SCAN+rVV10_at_250_C": {"equation": "[C₄H₁₀O₂Si]H* + HfCp(NMe₂)₃ → [C₄H₁₀O₂Si]Hf(C₅H₅)(NMe₂)₂* + HNMe₂, where the inhibitor's group is in square brackets", "sort": "an attack at the inhibitor's own O–H", "lengths_at_its_top_Å": {"O–H, parting": 1.14, "H–N, forming": 1.36, "Hf–O, forming": 3.72}, "reaction_energy_with_the_by_product_in_the_gas_eV": {"r²SCAN+rVV10": -1.39, "rev-vdW-DF2": -1.28, "optB88-vdW": -1.64, "HSE06-D3(BJ)": -1.47, "ωB97M-V": -1.53, "spread": "0.36 eV (26%)"}, "desorption_barrier_of_the_by_product_eV": {"r²SCAN+rVV10": 0.62, "rev-vdW-DF2": 0.52, "optB88-vdW": 0.63, "HSE06-D3(BJ)": 0.47, "ωB97M-V": 0.67, "spread": "0.20 eV (32%)"}, "vibrations": "calculated and estimated"}, "other_reactions": [{"equation": "O–H* + HfCp(NMe₂)₃ → O–Hf(C₅H₅)(NMe₂)₂* + HNMe₂", "r²SCAN+rVV10": {"reaction_energy_with_the_by_product_in_the_gas_eV": -1.0}}], "notes_on_the_results": {"doubts": ["The precursor binds less strongly here than on the full layer. That layer's pose was tried here too, less the missing molecule, and did worse than there."]}}}, "comparison": {"about": "These are calculated steps on ideal slabs, and no forecast of whether or where a film grows, even where the methods agree. A rule that we built on such steps called 22 of 50 published cases of selective deposition rightly (44%), where always saying “no selectivity” gets 25. What follows comes from the same states as the rates above. The precursor's uptake is how often an empty site gains it for at least a second. Where the bound molecule stays that long, every collision is assumed to count, less any that a calculated saddle before that state turns back. Otherwise it's the collisions times the chance of its likeliest reaction that leaves its central atom there. It has a range where a product can fall back or carry that atom off, or where the whole molecule, if it ignored its neighbours, would fill most sites but leaves within a second, as the further step that uses that state up takes a second or no time. Where r²SCAN+rVV10 has a by-product leave within that second, its calculated exit is the further step, and gives no range. By our own criterion the inhibitor stays where a lone molecule takes the layer's form within 100 s at 100 Pa, and then can't return to the gas within a second. A form that loses an H to a metal, or an acidic one to a bare metallic nitride's N or a metal's adsorbed O (whose hop to the metal is assumed), stays instead unless it's over 0.2 eV uphill in free energy, with that H adsorbed or gone as H₂ at 0.1 Pa, and always where we lack the H's energy. The layer is then taken to be complete, unless heat removes one of its molecules, or takes one over the top of a scission on a metal (other than a β hydrogen's), within a second, which may only thin it, and the precursor then has no rate. Nor has it where a form that wouldn't last crosses such a top, or loses one of two fragments other than H, sooner than it returns to the gas. Otherwise, where no form stays the surface is taken to be clean, though a few molecules may still break there, and where only another form does, whose layer wasn't calculated, the precursor has no rate. A layer is full by our own cut-off on what a further molecule gains, and a missing molecule's site is as it was before the inhibitor came. Further bonds, cross-links and reactions of a molecule's leftover ligands are left out, and only a few sorts of loss were searched. A form that has given off a by-product is assumed not to return, though on a hydroxylated oxide it might, by taking a neighbouring OH's proton.", "the_inhibitor's_fate": {"Cu(111)": {"r²SCAN+rVV10": ["stays", "stays", "stays"], "rev-vdW-DF2": ["stays", "stays", "stays"], "optB88-vdW": ["stays", "stays", "stays"]}, "SiO₂": {"r²SCAN+rVV10": ["stays", "stays", "stays"], "rev-vdW-DF2": ["stays in another form", "reacts too slowly to stay", "reacts too slowly to stay"], "optB88-vdW": ["stays in another form", "stays", "stays"], "HSE06-D3(BJ)": ["stays in another form", "stays", "stays"], "ωB97M-V": ["stays in another form", "reacts too slowly to stay", "reacts too slowly to stay"]}}, "log10_of_the_precursor's_uptake_on_Cu(111)_over_that_on_SiO₂": {"without the inhibitor": {"r²SCAN+rVV10": [0.0, -0.1, -0.8], "rev-vdW-DF2": [-1.6, -2.5, -3.1], "optB88-vdW": [-0.1, -0.8, -1.6], "spread": [1.6, 2.4, 2.3]}}, "at_250_C": {"the inhibitor": "By r²SCAN+rVV10, on Cu(111) the inhibitor stays, and on SiO₂ it stays. On Cu(111) the layer's form lasts only if the H that it loses is carried off. On Cu(111) each of its molecules keeps a reactive group on its Si, whose further reactions are left out. On SiO₂ one more molecule would still lower the free energy, by about 0.3 eV, so a real layer may be denser, and may block better. On SiO₂ each of its molecules keeps a reactive group on its Si, whose further reactions are left out. By rev-vdW-DF2 and ωB97M-V, on SiO₂ it reacts too slowly to stay.", "without the inhibitor": "By r²SCAN+rVV10, on Cu(111) the precursor is taken up by reacting (HfCp(NMe₂)₃ → C₁₁H₂₂HfN₃* + H*, by C–H scission), at about 10^4 s⁻¹. On Cu(111) that holds only if the H that it loses doesn't return, which is unlikely unless it reacts further, as the step is uphill in free energy even with that H gone as H₂. On SiO₂ the precursor is taken up by reacting (O–H* + HfCp(NMe₂)₃ → O–Hf(C₅H₅)(NMe₂)₂* + HNMe₂), at about 10^4 s⁻¹. Its calculated uptake is within tenfold on the two by r²SCAN+rVV10 and optB88-vdW, but at least tenfold faster on SiO₂ by rev-vdW-DF2. It's over 1 s⁻¹ on both by all 3 methods."}}, "run_times": {"about": "Measured hours of all the calculations that this pair draws on, most of which other records share. A card is a GPU.", "programs": ["dft", "dft", "PET-MAD-S 1.6.0", "dft-python", "simple-dftd3 1.7"], "r²SCAN+rVV10": {"core_hours": 3243.21, "card_hours": 0.39}, "rev-vdW-DF2": {"core_hours": 330.77}, "optB88-vdW": {"core_hours": 365.39}, "HSE06-D3(BJ)": {"core_hours": 74.55, "card_hours": 0.09}, "ωB97M-V": {"core_hours": 336.18, "card_hours": 0.18}, "searches, and other runs": {"core_hours": 1617.26, "card_hours": 0.35}}}